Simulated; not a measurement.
{"formula": "CaCdSn", "space_group": "P-62m", "property": "band gap", "method": {"name": "HSE06, without phonons or spin–orbit coupling, but for the values that name the coupling", "program": "dft", "known_error": "In our tests HSE06 closed several narrow gaps, of up to 0.3 eV, and an optical one of 0.75 eV. A zero can also be false where the real crystal has a lower symmetry."}, "notes": ["The remaining notes are on the crystal's structure and ground state.", "A real form can lie above another if it is made at high pressure or temperature. DFT can also misrank two forms, as r²SCAN puts rutile above anatase, and hcp Co above bcc."], "caution": "The crystal's structure or ground state is in some doubt; see the notes after the results.", "structure": {"cell": {"a": 7.664, "c": 4.686}, "sites": [["Ca", "3f", 0.4251, 0, 0], ["Cd", "3g", 0.7478, 0, 0.5], ["Sn", "1a", 0, 0, 0], ["Sn", "2d", "1/3", "2/3", 0.5]], "relaxed_in": "r²SCAN", "starting_structure": "a calculated one from the Materials Project"}, "values": {"band_gap_eV": 0.0, "band_gap_with_spin_orbit_eV": 0.0}, "ground_state": {"method": "r²SCAN", "program": "dft", "energy_above_hull_meV_per_atom": 14, "band_gap_eV": 0.0, "band_gap_with_spin_orbit_eV": 0.0, "magnetic_order": "none"}, "notes_on_the_results": {"notes": ["The valence and conduction bands overlap, by at least 0.15 eV.", "When HSE06 is made self-consistent with spin–orbit coupling, any gap is still under 0.05 eV.", "The remaining notes are on the crystal's structure and ground state.", "The crystal lies 14 meV per atom above another structure of this formula, one built by analogy with a form of CaHgSn, in space group P6_3mc."]}, "run_times": {"this_property": ["HSE06 single point with band energies (9 atoms, 96 k-points, bands at 5 k-points): 60 s on 16 vCPUs (AMD EPYC).", "HSE06+SOC single point with band energies (9 atoms, 96 k-points, bands at 3 k-points): 5.9 min on 32 vCPUs (AMD EPYC).", "Together these used 3.4 vCPU-hours."]}}